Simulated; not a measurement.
{"formula": "InSnSb", "space_group": "R3m", "property": "plasma frequency and Fermi velocity", "method": {"name": "r²SCAN+rVV10", "program": "The DFT code and BoltzTraP2 26.3.1", "known_error": "In our tests on 28 metals, its plasma frequencies missed the measured ones by 13% in the median and were mostly too high, most of all in the magnets Fe and FeSn, at 1.7 and 2.6 times the measured."}, "notes": ["BoltzTraP2 interpolated the bands from 910 irreducible k-points. The sums over the Fermi surface are at 300 K, without spin–orbit coupling. The plasma frequency is Drude's, unscreened. All electrons are taken to have one mean free path λ, which isn't calculated. Correlations that make electrons heavier are left out."], "values": {"plasma_frequency_eV": 5.16, "rms_fermi_velocity_1e5_m_per_s": 8.49, "resistivity_times_mean_free_path_1e-16_ohm_m2": 16.7, "lowest_plasma_frequency_eV": 5.02, "highest_plasma_frequency_eV": 5.45, "resistivity_times_mean_free_path_along_best_axis_1e-16_ohm_m2": 14.6, "resistivity_times_mean_free_path_along_worst_axis_1e-16_ohm_m2": 17.9}, "structure": {"cell": {"a": 4.25, "c": 33.469}, "sites": [["In", "3a", 0, 0, 0], ["In", "3a", 0, 0, 0.1647], ["Sn", "3a", 0, 0, 0.2722], ["Sn", "3a", 0, 0, 0.7728], ["Sb", "3a", 0, 0, 0.3897], ["Sb", "3a", 0, 0, 0.5542]], "relaxed_in": "r²SCAN+rVV10", "starting_structure": "a calculated one from the Alexandria database"}, "ground_state": {"method": "r²SCAN+rVV10", "program": "dft", "energy_above_hull_meV_per_atom": 132, "magnetic_order": "none"}, "notes_on_the_results": {"notes": ["The plasma frequency is 5.02 eV in the ab plane and 5.45 along c, with a root mean square of 5.16. On their own k-mesh, these sums have 0.41 states per eV and atom at the Fermi level.", "The resistivity times λ is 17.9 × 10⁻¹⁶ Ω m² in the ab plane and 14.6 along c, with a harmonic mean of 16.7."]}, "run_times": {"this_property": ["r²SCAN+rVV10 single point with band energies (6 atoms, 338 k-points, bands at 60 k-points): 16 s on 4 vCPUs (AMD EPYC).", "r²SCAN+rVV10 single point with band energies, 6 runs (6 atoms, 338 k-points): from 8 s (bands at 130 k-points) to 20 s (bands at 320 k-points) on 16 vCPUs, summing to 1.7 min.", "BoltzTraP2, band interpolation and Boltzmann transport, 4 runs (6 atoms, 5 bands): from 7 s (130 irreducible k-points) to 18 s (910 irreducible k-points) on 4 vCPUs (AMD EPYC), summing to 47 s.", "Together these used 31 vCPU-minutes."]}}